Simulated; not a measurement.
{"fragment": "SiHOCH(CH2N(CH3)2)(CH3)", "formula": "SiC5H13NO", "face": "NiSi₂(111)", "about": "Part of a network of reactions for the thermal atomic layer deposition of NiSi2 on itself. The slab was cut from the crystal at rev-vdW-DF2's lattice (a = 5.437 Å), and is 10.9 Å thick, with its lowest 50% of atoms held and Si outermost. In rev-vdW-DF2 it had the lowest surface energy of 18 endings of 9 low-index faces that aren't polar, each in its smallest cell, at chemical potentials midway between those of the film's equilibria with its two neighbouring solids. In rev-vdW-DF2's tests of this slab with Cl, CO and an adatom, a finer k-mesh than the energies' moved an energy of adsorption by up to 0.02 eV (2.5%), a wider cell (where the site was the same) by 0.009 eV (1.1%), and more held layers by 0.01 eV (1.2%), where the percentages are of those energies' mean size.", "method": "Plane-wave PAW DFT. rev-vdW-DF2 made the structures and vibrations, from starts that learned potentials proposed, and r²SCAN+rVV10, optB88-vdW and RPBE are single points on those structures. optB88-vdW is close kin to rev-vdW-DF2, so their agreement shows little, and RPBE has no dispersion, so it binds large fragments too weakly. A star marks what is adsorbed. Each fragment is alone in its cell on a clean face, where a film that grows is crowded and rough. Energies are electronic, with no zero-point energy unless they say so. The slab is Ni36Si72, with its lowest 54 atoms held, in a cell of 1.15 nm² by 30 Å, with a dipole correction. Its k-mesh is 2×2 shifted for structures and 3×3 shifted for energies, which are extrapolated from a Gaussian smearing of 0.2 eV. Each energy had a search for lower electronic states. rev-vdW-DF2's also tested for a magnet, and the other methods have spin only where it found one. Free molecules and solids were relaxed in rev-vdW-DF2 too, in cells and meshes of their own, and each method has one cutoff for them and the slab. Atoms count as bonded within 1.22 times the sum of their covalent radii plus 0.1 Å, and hollows of different stacking aren't told apart. Wavenumbers are with the slab held still, so by the reduced mass the stretch of a bond to one of its atoms is too low, by up to about half where that atom is much the lighter.", "search": "The learned potential PET-MAD relaxed 112 starts, which were made by docking it at random sites. It then tried 96 changes to the lowest. Another learned potential relaxed 144 more starts. DFT relaxed 5 of the proposed structures.", "known_errors": ["Against 9 binding energies of H, O and small molecules on Ru, Rh and Ir, derived from measurements, the mean absolute error was 0.33 eV (29% of the mean size) in rev-vdW-DF2, 0.49 (43%) in r²SCAN+rVV10, 0.33 (29%) in optB88-vdW and 0.29 (25%) in RPBE. In rev-vdW-DF2, all of them were too strong. RPBE's error is mostly that of NH₃ and two alkanes, which it binds too weakly or not at all. In rev-vdW-DF2, 7 differences between them of over 0.2 eV (0.61 on average) were 25% off, and 100% had the right sign. So rev-vdW-DF2 missed our pass mark (0.2 eV and 25%, with differences under 50% off and 85% right in sign). Trends between faces are barely tested. No measured case had a halogen, a precursor or a large ligand, or was on Mo or a compound.", "A random 75 early fragments were searched again, about three times as hard and from another seed. In rev-vdW-DF2 that found a state over 0.1 eV lower (3% of a mean formation energy) in 6 of them, by at most 0.8 eV. The larger ones among them had had about 50 to 65 starts on PET-MAD, where later ones have 112."], "first_starts_that_became_something_else_on_PET-MAD": {"cyclo[CH(CH3)CH2N(CH3)2SiHO]*": 16, "SiOCH(CH2N(CH3)2)(CH3)* + H*": 4, "dmap* + H* + Si*": 1}, "formation_energy_eV": {"reaction": "5 CH4(g) + NH3(g) + H2O(g) + SiH4(g) → SiHOCH(CH2N(CH3)2)(CH3)* + 8 H2(g)", "rev-vdW-DF2": 2.9, "r²SCAN+rVV10": 3.29, "optB88-vdW": 2.82, "RPBE": 5.64, "range": "2.82 eV, 77% of their mean size (0.47 eV without RPBE)", "signs": "agree"}, "in_rev-vdW-DF2": {"bonded": "N to 1 Si; Si to 1 Ni and 2 Si", "bonds_to_the_slab_Å": {"N10–Si(s)": [2.18], "Si20–Ni(s)": [2.32], "Si20–Si(s)": [2.33, 2.77]}, "own_bonds_Å": {"C1–C5": 1.52, "C5–C7": 1.54, "C7–N10": 1.5, "N10–C11": 1.48, "N10–C15": 1.49, "C5–O19": 1.43, "O19–Si20": 1.67, "Si20–H21": 1.49}, "bader_charge_e": 0.15, "bader_charges_e": {"C1": 0.03, "C5": 0.49, "C7": 0.27, "N10": -1.05, "C11": 0.28, "C15": 0.27, "O19": -1.34, "Si20": 1.58}, "work_function_eV": {"clean": 4.74, "with_it": 3.64}, "d_band_centre_of_the_bonded_atoms_when_clean_eV": -2.67, "largest_move_of_a_slab_atom_Å": 0.11, "wavenumbers_cm-1": "68 75 80 99 124 183 190 206 222 234 252 277 289 325 336 358 418 434 472 494 500 718 770 807 868 886 960 986 1003 1047 1075 1092 1112 1149 1168 1215 1260 1299 1324 1351 1365 1384 1407 1420 1429 1430 1435 1442 1448 1457 2122 2803 2902 2923 2928 2952 2958 2994 2999 3020 3028 3034 3045", "poses_and_their_eV_above_it_on_the_structures_mesh": [["N to 1 Si; Si to 1 Ni and 2 Si", 0.0], ["N to 1 Si; Si to 1 Ni and 2 Si", 0.05], ["N to 1 Si; O to 1 Si; Si to 1 Ni and 2 Si", 0.08], ["N to 1 Si; Si to 1 Ni and 2 Si", 0.12], ["N to 1 Si; O to 1 Si; Si to 1 Ni and 2 Si", 0.25]], "structure_Å": "C1 0.00 0.00 4.09; H2 -0.71 0.83 3.98; H3 0.59 0.16 5.00; H4 -0.57 -0.93 4.19; C5 0.92 -0.02 2.88; H6 0.31 -0.14 1.96; C7 2.00 -1.13 2.90; H8 2.30 -1.33 3.95; H9 2.89 -0.77 2.36; N10 1.64 -2.44 2.27; C11 0.34 -2.98 2.73; H12 0.18 -3.96 2.26; H13 0.33 -3.09 3.83; H14 -0.48 -2.32 2.41; C15 2.71 -3.40 2.65; H16 2.49 -4.38 2.21; H17 2.75 -3.50 3.75; H18 3.67 -3.04 2.27; O19 1.58 1.25 2.85; Si20 2.31 2.01 1.57; H21 3.14 3.06 2.23; Si(s) 1.61 -2.44 0.09; Ni(s) 1.57 1.98 -0.63; Si(s) 3.61 0.81 0.04; Si(s) 1.56 4.22 0.08"}, "run_times": ["a search for a fragment's poses with the learned potential PET-MAD (129 atoms): 1,197 s on 16 vCPUs (AMD EPYC).", "relaxations with a learned potential, and not DFT (129 atoms): 28 s on one shared H100.", "rev-vdW-DF2 relaxation of a slab, 6 runs (108 to 129 atoms): 33 to 375 s each on 16 vCPUs (AMD EPYC, Intel Xeon).", "rev-vdW-DF2 single point on a slab, with a search for lower electronic states, 3 runs (108 to 129 atoms): 26 to 335 s each on 16 vCPUs (AMD EPYC).", "r²SCAN+rVV10 single point on a slab, with a search for lower electronic states, 2 runs (108 to 129 atoms): 154 to 172 s each on 16 vCPUs (AMD EPYC).", "optB88-vdW single point on a slab, with a search for lower electronic states, 2 runs (108 to 129 atoms): 47 to 59 s each on 16 vCPUs (AMD EPYC).", "RPBE single point on a slab, with a search for lower electronic states, 2 runs (108 to 129 atoms): 34 to 129 s each on 16 vCPUs (AMD EPYC, Intel Xeon).", "rev-vdW-DF2 force constants of an adsorbate by finite differences in the DFT code, 4 runs (129 atoms): 515 to 3,077 s each on 16 vCPUs (AMD EPYC, Intel Xeon)."]}